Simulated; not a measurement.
{"formula": "CoRuZnGe", "space_group": "F-43m", "property": "Mössbauer parameters", "of": {"nucleus": "99Ru"}, "method": {"name": "r²SCAN", "program": "dft", "known_error": "In our tests its isomer shifts missed 11 measured ones by 0.06 mm/s on average, of a range of 1.9."}, "notes": ["The parameters are for atoms at rest. Velocities are for the γ ray of 89.4 keV.", "The hyperfine field rests on the calculated magnetic order, leaves out its orbital and dipolar parts, which can be as large, and isn't given as a value. In our tests on two oxides, with parallel spins, it was 0.9 and 2.9 times the measured one.", "The isomer shift is against Ru metal, from the density at the nucleus by a straight line that is fitted to the measured shifts of 11 sites. Four of those are complex ions, which we calculated in salts of our own choice.", "The remaining notes are on the crystal's structure and ground state.", "r²SCAN puts the magnetic metals Cr, Fe and Co too low in energy beside many of their compounds, so one that has been made can seem unstable, most of all where that element is among its competing phases."], "caution": "The crystal's structure or ground state is in some doubt; see the notes after the results.", "structure": {"cell": {"a": 5.86}, "sites": [["Co", "4a", 0, 0, 0], ["Ru", "4b", 0.5, 0.5, 0.5], ["Zn", "4c", 0.25, 0.25, 0.25], ["Ge", "4d", 0.75, 0.75, 0.75]], "relaxed_in": "r²SCAN", "starting_structure": "a calculated one from the Open Quantum Materials Database"}, "values": {"sites": {"Ru": {"isomer_shift_mm_per_s": -0.51, "quadrupole_coupling_mm_per_s": 0, "contact_hyperfine_field_T": null}}}, "ground_state": {"method": "r²SCAN", "program": "dft", "energy_above_hull_meV_per_atom": 97, "magnetic_order": "antiferromagnetic"}, "notes_on_the_results": {"notes": ["At Ru the calculation gives a contact hyperfine field of size 0.5 T.", "By Löwdin's projections, Ru's d orbitals hold 7.79 electrons. These counts move charge from anions to cations, so they compare only between sites with like neighbours, and to about 0.03 electron.", "The remaining notes are on the crystal's structure and ground state.", "Only some starts reach its moments, and DFT often gives such a metal moments that the real one lacks, so this one's may not be real."]}, "run_times": {"this_property": ["r²SCAN single point with electric field gradients, 6 runs (8 atoms, spin-polarised): from 43 s (2,048 k-points) to 3.5 min (4,000 k-points) on 16 vCPUs (AMD EPYC), summing to 9.6 min.", "r²SCAN single point, 2 runs (8 atoms, 864 k-points, spin-polarised): 73 s to 3.1 min each on 4 vCPUs (AMD EPYC).", "Together these used 2.8 vCPU-hours."]}}